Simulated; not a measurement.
{"formula": "ZrTe2", "space_group": "P-3m1", "property": "one free layer's structure and bands, and the energy to peel it off the crystal", "method": {"name": "r²SCAN+rVV10", "program": "dft", "known_error": "In our tests its exfoliation energies lay within the wide scatter of measurements for three crystals and 35% under the one measurement for a fourth, and of gapless layers only graphene has been compared, whose work function it put 0.3 eV too low."}, "notes": ["The layer's values leave out spin–orbit coupling.", "The shortest contact between the crystal's layers is Te–Te.", "The layer was relaxed with about 14 Å of vacuum between its images, keeping its symmetry, and wasn't tested for distortions or unstable vibrations. Its cell is converged to about 0.3% by its stress, with any steps made between relaxations in fixed cells.", "The space group and the ground state are the bulk crystal's, as are the sizes of the errors in the later notes, though their warnings about the method hold for the layer too."], "caution": "Some of these results are doubtful; see the notes after them.", "values": {"exfoliation_energy_meV_per_Å2": 21.0, "exfoliation_energy_meV_per_atom": 97, "layer_band_gap_eV": 0.0, "layer_band_overlap_eV": 0.18, "layer_work_function_eV": 4.97, "layer_magnetic_order": "none", "layer_thickness_between_outermost_nuclei_Å": 3.53, "layer_strain_when_freed_percent": 0.2, "layer_spacing_in_the_crystal_Å": 6.72, "shortest_contact_between_layers_Å": 3.93}, "structure": {"free_layer": {"layer_group_in_its_standard_setting": "p-3m1", "cell": {"a": 4.0, "b": 4.0, "gamma": 120.0}, "columns": ["element", "x", "y", "height_Å"], "atoms": [["Zr", 0.0, 0.0, 0.0], ["Te", 0.3333, 0.6667, -1.765], ["Te", 0.6667, 0.3333, 1.765]], "relaxed_in": "r²SCAN+rVV10"}, "bulk_crystal": {"cell": {"a": 3.991, "c": 6.723}, "sites": [["Zr", "1a", 0, 0, 0], ["Te", "2d", "1/3", "2/3", 0.2631]], "relaxed_in": "r²SCAN+rVV10", "starting_structure": "a calculated one from the Materials Project"}}, "ground_state": {"method": "r²SCAN+rVV10", "program": "dft", "energy_above_hull_meV_per_atom": 0, "magnetic_order": "none"}, "notes_on_the_results": {"notes": ["The layer's bands overlap only slightly, and the method makes gaps too narrow, so the real layer may have one.", "The remaining notes are on the crystal's structure and ground state.", "Spin–orbit coupling takes the ground state's density of states at the Fermi level from 0.20 to 0.26 per eV per atom."]}, "run_times": {"this_property": ["r²SCAN+rVV10 single point, 8 runs (3 atoms): from 7 s (196 k-points, cell with vacuum) to 43 s (1,960 k-points) on 4 vCPUs, summing to 3.3 min.", "r²SCAN+rVV10 single point (3 atoms, 1,960 k-points): 16 s on 16 vCPUs (AMD EPYC).", "r²SCAN+rVV10 relaxation in a fixed cell, 3 runs (3 atoms, 196 k-points, cell with vacuum): from 14 s (2 steps) to 40 s (3 steps) on 4 vCPUs, summing to 73 s.", "r²SCAN+rVV10 single point with band energies, 2 runs (3 atoms, 196 k-points, cell with vacuum): 13 s (bands at 18 k-points) and 22 s (bands at 115 k-points) on 4 vCPUs (Intel Xeon).", "r²SCAN+rVV10 single point with band energies (3 atoms, 196 k-points, bands at 338 k-points, cell with vacuum): 14 s on 16 vCPUs (AMD EPYC).", "Together these used 28 vCPU-minutes."]}}